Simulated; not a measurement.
{"formula": "La2Hf2O7", "space_group": "Fd-3m", "property": "point defect", "of": {"defect": "Nb on Hf's site"}, "method": {"name": "r²SCAN supercell at one k-point, searched from several starting structures in PBEsol, relaxed in VASP, given its energies by single points in our DFT code, corrected for its size, and set against HSE06's band edges", "program": "VASP 6.6.1 for the supercells' structures, with our DFT code for their energies, our DFT code for the band edges and the permittivity, our DFT code for the search for higher spins, and pydefect 0.10.1 for the correction", "known_error": "Twenty donors' levels were 0.15 eV from measured ones on average, but the seven deeper than 0.1 eV were 0.4 off and the worst 1.4; formation energies were 0.5 eV off for Schottky and Frenkel pairs, nearly all in halides, and a like calculation of neutral oxygen vacancies was 0.8 eV off. All those tests but the oxygen vacancies' had VASP's energies for the supercells, and not our DFT code's. For those energies the cells weren't relaxed again in our DFT code, which would usually change the energies only slightly. A capture's relaxation and emission peak are more sensitive to that."}, "notes": ["The remaining notes are on the crystal's structure and ground state.", "The gap in r²SCAN is typically 20 to 30% too narrow, by our tests."], "caution": "Some of these results are doubtful; see the notes after them.", "structure": {"origin_choice": 2, "cell": {"a": 10.773}, "sites": [["La", "16c", 0, 0, 0], ["Hf", "16d", 0.5, 0.5, 0.5], ["O", "8a", 0.125, 0.125, 0.125], ["O", "48f", 0.42, 0.125, 0.125]], "relaxed_in": "r²SCAN", "starting_structure": "a calculated one from the Materials Project"}, "values": {"host_band_gap_eV": 5.98, "stable_charges": [1, 0, -1, -2, -3], "transition_levels": [{"charges": "+1/0", "above_valence_band_eV": 4.33, "below_conduction_band_eV": 1.65}, {"charges": "0/-1", "above_valence_band_eV": 4.79, "below_conduction_band_eV": 1.19}, {"charges": "-1/-2", "above_valence_band_eV": 4.87, "below_conduction_band_eV": 1.11}, {"charges": "-2/-3", "above_valence_band_eV": 5.01, "below_conduction_band_eV": 0.97}], "formation_energy_with_fermi_level_at_valence_band_top_eV": {"+1": -3.82, "0": 0.51, "-1": 5.3, "-2": 10.17, "-3": 15.18}, "formation_energy_with_fermi_level_in_mid_gap_eV": -0.83, "growth_for_these_energies": {"favours_the_defect": "most", "chemical_potentials_from_elements_at_0_K_eV": {"Nb": -0.38, "Hf": -3.15}, "in_equilibrium_with": ["solid LaNb₃O₆ from our own calculations", "solid LaNbO₄ from the Materials Project", "solid La₃NbO₇ from the Materials Project"]}, "unpaired_electrons": {"+1": 0, "0": 1, "-1": 0, "-2": 1, "-3": null}, "capture_of_a_carrier": {"charge_before": 0, "captures": "hole", "zero_phonon_line_eV": 4.33, "relaxation_energy_eV": 1.11, "mean_phonon_energy_meV": 68, "huang_rhys_factor": 16.3, "classical_barrier_to_nonradiative_capture_eV": 2.34, "emission_peak_if_radiative_eV": 3.22, "emission_width_at_300_K_eV": 0.7}}, "ground_state": {"method": "r²SCAN", "program": "our DFT code", "energy_above_hull_meV_per_atom": 0, "magnetic_order": "none"}, "notes_on_the_results": {"notes": ["Charges from +1 to −3 were calculated, in a supercell of 88 atoms whose images lie 10.8 Å apart. There, at one mean-value k-point, away from Γ, VASP relaxed 15 defect structures with PBEsol, and then, with r²SCAN, the best at each charge that the defect held. A relaxation stops, often at its first step in the second functional, once it is predicted to gain under 4 meV more in the first or 8 meV in the second, and that gain is counted. One that runs out of steps may have up to 50 meV left. The size correction (after Kumagai and Oba) uses a static permittivity of 27.", "Aligned by the mean electrostatic potential, HSE06's valence-band top lies 0.73 eV below r²SCAN's, and its conduction-band bottom 0.39 eV above r²SCAN's, whose gap is 4.86 eV with the supercell's settings. These values leave out spin–orbit coupling, which narrows the ground state's gap by 0.06 eV. Unless it is said below, a deep level stays put while those edges move, so its depth changes by that edge's shift.", "The formation energies and levels are from single points in our DFT code with r²SCAN, at the same k-point, on the structures that VASP relaxed: the perfect cell's and the defect's at charges of +1, 0, −1, −2 and −3. The elements' energies are our DFT code's too, as the chemical potentials are. The structures, the spins, the orbitals that decide which states count and the relaxation that follows a capture are VASP's. So are r²SCAN's own gap and band edges above, and the energy by which the perfect crystal traps a carrier, which therefore compares only roughly with the energies here.", "At a charge of +1, it has 6 O at 2.02 Å, where Hf had 6 O at 2.09 Å. At a charge of 0, with one unpaired electron and 89% of the atoms' spin on one Nb, it has 6 O at 2.10 Å, where Hf had 6 O at 2.09 Å. At a charge of −1, it has 6 O at 2.07 to 2.18 Å, where Hf had 6 O at 2.09 Å. At a charge of −2, with one unpaired electron and 84% of the atoms' spin on one Nb, it has 6 O at 2.13 to 2.27 Å, where Hf had 6 O at 2.09 Å, and lies 0.3 Å off the site. At a charge of −3, with two unpaired electrons and 86% of the atoms' spin on one Nb, it has 6 O at 2.20 to 2.30 Å, where Hf had 6 O at 2.09 Å, and lies 0.3 Å off the site.", "Where a closed shell's last filled and first empty orbitals lay close in energy and were at least partly localised, our DFT code relaxed it in r²SCAN both without spin and as a triplet. For the charge of −3, where they lay 0.88 eV apart, the triplet was then relaxed in VASP too, and there it lies 0.12 eV lower than the closed shell, and so takes its place. So the spin at −3 is unsure in r²SCAN. No state with opposed spins and no net moment was sought.", "At a charge of 0 the defect can capture a hole from the valence-band top, which frees 4.33 eV. The atoms then move, by 2.1 amu^½ Å in mass-weighted distance, and give 1.11 eV to phonons, so the emission peaks at 3.22 eV. Of that relaxation, 0.36 eV is the correction for the cell's size, mostly for the ions' polarisation beyond it. The motion and its forces are only those within the cell. By the forces that set off that motion, the phonons' mean energy is 68 meV, and so the Huang–Rhys factor is 16. That makes the band 0.65 eV wide at half its height in the cold, and 0.70 eV at 300 K. The two states' parabolas cross 2.3 eV up, which is the classical barrier to capture without light. Any error in HSE06's gap passes into these energies. Stiff modes rule the phonons' mean energy, so the Huang–Rhys factor is a lower bound. The hole is taken from its band's edge, though by this method it first traps itself in this crystal, by 0.57 eV, which would lower the zero-phonon line by as much. In our tests in GaN, this method's emission peaks were 0.15 to 0.9 eV too low.", "Where Nb has a partly filled d or f shell, its levels are less sure, since r²SCAN misplaces such a shell. Much of the conduction-band bottom lies on La, whose 4f levels r²SCAN misplaces, so the defect's levels are less sure than usual.", "O₂ is taken as no richer than at 1000 K and 1 bar, and all else is at 0 K. With the Fermi level less than 3.82 eV above the valence-band top, or less than 0.92 eV below the conduction-band bottom, its energy is below zero, so it would form until it had pushed the Fermi level back.", "The charges −1 and −2 are stable by 0.07 eV at most, which is within this method's error, so they may not all be stable. Each charge's spin was chosen in PBEsol, unless a triplet was run as above, and at a k-point that splits degenerate levels, so a higher one may be the true one. Only the nearest neighbours are listed, so longer bonds may be left out. HSE06 often makes so wide a gap too narrow, by a few tenths of an eV or, in the widest, by over 2 eV, so levels may lie further from one edge or both than is given, and one just inside the true gap may be missed. The edges' error also passes into the formation energies of charged states, and of those with a shallow or localised carrier.", "The remaining notes are on the crystal's structure and ground state.", "Learned potentials relaxed some other structures of this formula and put them higher, and DFT didn't calculate them, so one may still be lower."]}, "run_times": {"this_property": ["Our DFT code, HSE06 single point with band energies (22 atoms, 16 k-points, bands at 1 k-point): 55 s on 16 vCPUs (AMD EPYC).", "Our DFT code, r²SCAN single point with band energies (22 atoms, 4×4×4 k-mesh, bands at 4 k-points): 9 s on 4 vCPUs (AMD EPYC).", "Our DFT code, r²SCAN DFPT Γ-point phonons, permittivity and Born charges with their ground state (22 atoms, 3×3×3 k-mesh, further k-points of its own for the field's response): 45 s on 16 vCPUs (AMD EPYC).", "pydefect, finite-size charge corrections, 20 runs: 2 to 4 s each on 4 vCPUs, summing to 52 s.", "Our DFT code, r²SCAN relaxation of a supercell's atoms, to compare its spins, 2 runs (88 atoms, 1 k-point): 2.4 min (3 steps) and 15 min (spin-polarised, 8 steps) on 4 vCPUs (Intel Xeon).", "Our DFT code, r²SCAN single point, 6 runs (88 atoms, 1 k-point): from 61 s to 2.4 min (spin-polarised, charged cell) on 4 vCPUs (Intel Xeon), summing to 8.5 min.", "Its runs, timed or not, include those on the perfect crystal, and any on an element, but not those behind its hull of competing phases."]}}